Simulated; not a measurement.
{"formula": "CdCN3H6Br3", "space_group": "C2/c", "property": "electronic permittivity and Born charges", "method": {"name": "HSE06 perturbation theory, with the ions held, on the structure from r²SCAN+rVV10", "program": "dft", "known_error": "In our tests of HSE06 on 19 crystals without moments, the electronic permittivity was typically 2% from the measured one, and at worst 35% too low, but no tested crystal was molecular or hydrogen-bonded."}, "notes": ["The indices and the reflectance, at normal incidence, hold well below the gap and above the vibrations, and the polarisability is by Clausius and Mossotti's relation. A single permittivity is a mean over directions, and the single index and the reflectance follow from the mean electronic permittivity. The principal indices are listed lowest first, and the birefringence is their spread.", "Tensors have x along a and y in the plane of a and b, and a Born tensor is that of the atom at its site's listed position, with a row for each direction of the field. An element's sites are numbered in the structure's order.", "The structure's stability wasn't tested in HSE06.", "The remaining notes are on the crystal's structure and ground state.", "The gap in r²SCAN+rVV10 is typically 20 to 30% too narrow, by our tests."], "caution": "Some of these results are doubtful; see the notes after them.", "values": {"electronic_permittivity": 3.02, "refractive_index": 1.74, "principal_refractive_indices": [1.661, 1.765, 1.788], "birefringence": 0.126, "reflectance_below_the_gap": 0.073, "electronic_polarisability_Å3_per_formula_unit": 20.0, "electronic_permittivity_tensor": [[2.79, 0, -0.12], [0, 3.12, 0], [-0.12, 0, 3.16]], "born_charges_e": [{"site": "Cd", "mean": 2.18, "tensor": [[1.84, 0, -0.14], [0, 2.17, 0], [-0.14, 0, 2.53]]}, {"site": "C", "mean": 1.83, "tensor": [[0.62, 0, -0.53], [0, 2.43, 0], [-0.44, 0, 2.45]]}, {"site": "N1", "mean": -1.07, "tensor": [[-0.68, 0, 0.05], [0, -1.77, 0], [0.03, 0, -0.75]]}, {"site": "N2", "mean": -1.18, "tensor": [[-0.87, 0.07, 0.24], [0.1, -1.08, -0.36], [0.22, -0.38, -1.59]]}, {"site": "H1", "mean": 0.44, "tensor": [[0.43, 0.08, -0.07], [0.09, 0.38, -0.19], [-0.07, -0.1, 0.5]]}, {"site": "H2", "mean": 0.53, "tensor": [[0.45, 0.09, -0.08], [0.11, 0.53, -0.32], [-0.07, -0.28, 0.62]]}, {"site": "H3", "mean": 0.47, "tensor": [[0.61, 0.11, 0.09], [0.04, 0.51, 0.05], [0.07, 0.06, 0.29]]}, {"site": "Br1", "mean": -1.12, "tensor": [[-0.63, 0, 0.17], [0, -1.68, 0], [0.2, 0, -1.03]]}, {"site": "Br2", "mean": -1.18, "tensor": [[-1.2, -0.24, 0.04], [-0.14, -0.91, 0.15], [0.03, 0.18, -1.42]]}]}, "structure": {"cell": {"a": 7.485, "b": 16.023, "c": 7.387, "beta": 109.73}, "sites": [["Cd", "4e", 0, 0.0493, 0.25], ["C", "4e", 0, 0.6855, 0.25], ["N", "4e", 0, 0.7685, 0.25], ["N", "8f", 0.0191, 0.3561, 0.9109], ["H", "8f", 0.0074, 0.1997, 0.8701], ["H", "8f", 0.0243, 0.3254, 0.0321], ["H", "8f", 0.0347, 0.4187, 0.9151], ["Br", "4e", 0, 0.2108, 0.25], ["Br", "8f", 0.2376, 0.0449, 0.6461]], "relaxed_in": "r²SCAN+rVV10", "starting_structure": "a calculated one from the Materials Project"}, "ground_state": {"method": "r²SCAN+rVV10", "program": "dft", "energy_above_hull_meV_per_atom": 20, "magnetic_order": "none"}, "notes_on_the_results": {"notes": ["Those differ slightly, which adds to the error of any difference between the runs, and can by itself fail a check.", "The field's k-mesh was a little too coarse. So HSE06's response is corrected by two thirds of the change that r²SCAN shows from that mesh to a converged one, since HSE06's electronic permittivity changed by about that share in our tests. Uncorrected, the mean electronic permittivity is 3.00."]}, "run_times": {"this_property": ["HSE06 single point (28 atoms, 8 k-points): 11 s on 16 vCPUs (AMD EPYC).", "HSE06 DFPT permittivity and Born charges with their ground state (28 atoms, 8 k-points): 14 min on 16 vCPUs (AMD EPYC).", "r²SCAN DFPT permittivity and Born charges with their ground state (28 atoms, 8 k-points): 42 s on 16 vCPUs (AMD EPYC).", "r²SCAN DFPT permittivity and Born charges with their ground state (28 atoms, 3×3×3 k-mesh, further k-points of its own for the field's response): 23 s on 16 vCPUs (AMD EPYC).", "Together these used 4.1 vCPU-hours."]}}